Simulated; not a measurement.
{"formula": "Sr3CaY3Se8", "space_group": "R-3m", "property": "orbital make-up of the electronic states", "method": {"name": "r²SCAN+rVV10, with Löwdin's projections of the states", "program": "our DFT code", "known_error": "In our tests on 61 crystals, our DFT code and VASP agreed within 0.05 eV on a centre and 1 point on a share nine times in ten, but another choice of orbitals often changes a share by 10 to 60% of itself, and typically moves a centre by 0.1 eV, or by 0.3 for an early metal's d and 0.7 for a metal's p."}, "notes": ["Our DFT code projects the states on free atoms' orbitals, made orthogonal by Löwdin's method, and our own script averages over energy, so counts and shares are approximate.", "A shell's centre is the mean energy of the middle 80% of its filled states, over all its element's atoms, and its marks are the means around their 10% and 90% points. Its count includes its share of the bonds, so a formally empty shell has one too.", "Energies are from the Fermi level, and states are counted down to −17 eV. A shell may have gaps between its marks, so its centre is a mean and needn't be a level. Weight in a distant band can pull a mark far out, and the centre too.", "Densities of states are of both spins, and are converged to about 5%, except beside narrow peaks and in dips. Those at the Fermi level are averaged over about 0.1 eV, so beside a steep edge they take in its tail.", "The rest of the states lies in shells that aren't named, such as most elements' outer s, or in no orbital, as between the atoms. Most metals' empty p shells aren't projected on, so their neighbours' counts and shares take in part of that weight.", "The empty d shells of Sr and Ca are projected on for the shares, and not for the counts.", "The d shells of Sr, Ca and Y are wide enough to take in part of the neighbours' states, so their weight in the filled states and at the Fermi level can be too high.", "These states are calculated without spin–orbit coupling, which would split Se 4p."], "structure": {"cell": {"a": 8.318, "c": 21.102}, "sites": [["Sr", "9d", 0.5, 0, 0.5], ["Ca", "3a", 0, 0, 0], ["Y", "9e", 0.5, 0, 0], ["Se", "6c", 0, 0, 0.2564], ["Se", "18h", 0.1629, 0.8371, 0.5899]], "relaxed_in": "r²SCAN+rVV10", "starting_structure": "a calculated one from the Alexandria database"}, "values": {"filled_shells": {"Y 4d": {"electrons_per_atom": 1.9, "centre_eV": null, "lower_mark_eV": null, "upper_mark_eV": -1.3}, "Se 4p": {"electrons_per_atom": 5.0, "centre_eV": -3.91, "lower_mark_eV": -5.2, "upper_mark_eV": -2.7}}, "states_at_the_fermi_level_per_eV_per_atom": 0.21, "mean_states_per_eV_per_atom_in_ranges_from_the_fermi_level": {"−1.5 to 0 eV": 0.044, "−0.3 to 0 eV": 0.18, "0 to 0.3 eV": 0.25, "0 to 1.5 eV": 0.34}, "shares_at_the_fermi_level_percent": {"Y 4d": 58, "Sr 4d": 30, "Se 4p": 6, "Ca 3d": 2, "the rest": 4}, "states_at_the_fermi_level_per_eV_per_atom_of_its_element": {"Sr 4d": 0.32, "Ca 3d": 0.063, "Y 4d": 0.62, "Se 4p": 0.024}}, "ground_state": {"method": "r²SCAN+rVV10", "program": "our DFT code", "energy_above_hull_meV_per_atom": 46, "magnetic_order": "none"}, "notes_on_the_results": {"notes": ["Part of Y 4d lies far down, among the s bands, which pull its lower mark down to −11.9 eV, and can pull its centre too, which comes out at −4.61 eV, so neither is given as a value.", "Within 1.5 eV of the Fermi level the density of states, per eV and atom and averaged over about 0.1 eV, is highest (0.64) at +1.40 eV. Unaveraged, it is under 0.002, as in a gap or a very light band, from about −2.19 to −0.54 eV.", "The remaining notes are on the crystal's structure and ground state.", "The ground state's Fermi level lies about 0.6 eV above a gap of about 1.6 eV, with 1 electron between them for every 15 atoms."]}, "run_times": {"this_property": ["Our DFT code, r²SCAN+rVV10 single point with density of states, 2 runs (15 atoms, 5×5×5 k-mesh, 10×10×10 k-mesh for the density of states): 33 to 34 s each on 16 vCPUs (AMD EPYC).", "Of these, the runs added for the analysis of the shells (methods run: r²SCAN+rVV10) used 8.8 vCPU-minutes.", "Of these, the runs added for the analysis of the Fermi level (methods run: r²SCAN+rVV10) used 9.1 vCPU-minutes.", "A calculation may also rest on runs that weren't added for it."]}}